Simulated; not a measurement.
{"formula": "C10H4AgN2S8", "space_group": "Pnnm", "property": "relaxed structure and formation energy", "method": {"name": "r²SCAN+rVV10", "program": "dft", "known_error": "On molecular and organic crystals with hydrogen in our tests, none with a Hubbard U, it put 14 formation energies 0.1 eV per atom below their measured enthalpies, and made volumes 5% too small, on average. Its competing phases and elements may have used any of our builds. Put on one zero, their energies agreed within 0.13 meV per atom in nine of ten, but about one magnetic run in fifty ended in another state."}, "notes": ["The hull is built from a list of measured and predicted phases of these elements, in the same method. Most of those were relaxed by a learned potential and then loosely by DFT, which in a few left the potential's cell as it was.", "In our tests the cohesive energies of 22 transition metals missed by 0.4 eV per atom on average, and a compound carries its elements' errors in proportion.", "The states at the Fermi level are averaged over about 0.1 eV.", "The cohesive energy is relative to free atoms, and not to free molecules.", "An organic compound can lie far above the hull and still keep, since its bonds change only over high barriers.", "The groups are judged by their atoms' distances, and leave out bonds to metals.", "A label such as C1 counts that element's sites, in the structure's order.", "The formation energy is relative to fcc Ag, graphite, N₂ molecules, H₂ molecules and orthorhombic S₈.", "Our list of phases has no other structure of this formula, so none was compared."], "structure": {"cell": {"a": 4.081, "b": 20.62, "c": 8.627}, "sites": [["Ag", "2a", 0, 0, 0], ["C", "4g", 0.063, 0.2548, 0], ["C", "4g", 0.3101, 0.9216, 0], ["C", "4g", 0.4091, 0.5283, 0], ["C", "8h", 0.101, 0.6303, 0.079], ["N", "4g", 0.4827, 0.8766, 0], ["H", "4g", 0.1724, 0.7704, 0], ["H", "4g", 0.2584, 0.2187, 0], ["S", "8h", 0.0919, 0.3054, 0.1727], ["S", "8h", 0.2114, 0.0662, 0.3291]], "relaxed_in": "r²SCAN+rVV10", "before_relaxation": {"source": "a measured one from the Crystallography Open Database", "space_group": "Pnnm", "cell": {"a": 4.247, "b": 20.333, "c": 8.794}, "sites": [["Ag", "2a", 0, 0, 0], ["C", "4g", 0.0771, 0.255, 0], ["C", "4g", 0.313, 0.9198, 0], ["C", "4g", 0.4082, 0.5288, 0], ["C", "8h", 0.1005, 0.6299, 0.0769], ["N", "4g", 0.4677, 0.8814, 0], ["H", "4g", 0.13, 0.769, 0], ["H", "4g", 0.26, 0.225, 0], ["S", "8h", 0.0961, 0.3061, 0.169], ["S", "8h", 0.2092, 0.0661, 0.3328]]}}, "values": {"formation_energy_eV_per_atom": 0.301, "energy_above_hull_meV_per_atom": 404, "cohesive_energy_eV_per_atom": 4.65, "band_gap_eV": 0.0, "states_at_fermi_level_per_eV_per_atom": 0.07, "unenhanced_sommerfeld_coefficient_mJ_per_K2_per_mol_of_atoms": 0.17, "density_g_per_cm3": 2.36, "volume_Å3_per_atom": 14.52, "magnetic_order": "none", "covalent_groups_of_non_metals_per_formula_unit": {"C8H4S8": 1, "CN": 2}, "dimensions_of_bonding": 0, "is_polar": false, "nearest_neighbours_Å": {"C–H": 1.09, "C–N": 1.17, "C–C": 1.36, "C–S": 1.72, "Ag–C": 2.05}, "neighbours": {"Ag": "2 C at 2.05 Å (180° apart)", "C1": "2 H at 1.09 Å (108° apart) and 2 S at 1.82 Å (S–C–S 110°)", "C2": "1 N at 1.17 Å and 1 Ag at 2.05 Å (N–C–Ag 179°)", "C3 and C4": "1 C at 1.36 to 1.38 Å and 2 S at 1.72 to 1.74 Å", "N": "1 C at 1.17 Å", "H1 and H2": "1 C at 1.09 Å", "S1 and S2": "2 C at 1.72 to 1.82 Å (92 to 95° apart)"}, "lowest_mixture_of_other_formulas": [{"formula": "C", "share_of_atoms": 0.4}, {"formula": "(NH4)2S5", "space_group": "P2_1/c", "share_of_atoms": 0.3, "formation_energy_eV_per_atom": -0.3, "structure_is_from": "the Materials Project"}, {"formula": "S", "share_of_atoms": 0.14}, {"formula": "AgS2", "space_group": "Pa-3", "share_of_atoms": 0.12, "formation_energy_eV_per_atom": -0.093, "structure_is_by_analogy": true}, {"formula": "N2", "space_group": "P4_2/mnm", "share_of_atoms": 0.04, "formation_energy_eV_per_atom": -0.047, "structure_is_from": "the Materials Project"}], "energy_above_that_mixture_meV_per_atom": 404}, "measured": ["Measured at an unlisted temperature: a = 4.247 Å, b = 20.333 Å and c = 8.794 Å (Morosin and Nigrey, Acta Crystallographica C, 1992; COD 2000746). The relaxed volume is 4.4% smaller. In the measured cell, the relaxed fractional coordinates put every atom but H within 0.12 Å of its measured place, and every H within 0.19 Å. A measured place of H is often rough, above all where it was found with X-rays, which hardly see H and put it too near the atom that it is bonded to. One C atom's nearest neighbours in the measured crystal include N at 1.02 Å, and in the relaxed one those two lie 1.16 Å apart."], "notes_on_the_results": {"notes": ["DFT reaches this structure both by itself and after a learned potential has taken the relaxation's first steps. No distortion of lower symmetry was looked for, except any that an order of spins or orbitals brings, so the crystal may be unstable against one.", "The strongest bonds, judged by their lengths, form separate C₈H₄S₈ and AgC₂N₂ groups, and the shortest contact between those is N–H at 2.23 Å. Between atoms other than H it is N–S at 3.20 Å.", "No lower state came from starting with parallel spins.", "Its Fermi level lies about 0.4 eV below a gap of about 1.3 eV, with 2 holes between them for every 50 atoms."]}, "run_times": {"relaxation_and_ground_state": ["The learned potential PET-MAD, first guess at the structure, which DFT may not use (50 atoms): 26 s on 4 vCPUs (AMD EPYC).", "r²SCAN+rVV10 single point, 5 runs (50 atoms): from 12 s (12 k-points, spin-polarised) to 23 s (56 k-points, spin-polarised, light settings) on 16 vCPUs (AMD EPYC), summing to 82 s.", "r²SCAN+rVV10 relaxation, 5 runs (50 atoms): from 16 s (20 k-points, 6 steps) to 81 s (56 k-points, 11 steps) on 16 vCPUs (AMD EPYC), summing to 3.1 min.", "r²SCAN+rVV10 single point with band energies (50 atoms, 64 k-points, bands at 102 k-points): 46 s on 16 vCPUs (AMD EPYC).", "Together these used 85 vCPU-minutes."]}}